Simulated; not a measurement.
{"material": "amorphous SiO₂/largely crystalline HfO₂ with an oxide layer of 75% In and 25% La", "family": "dipole layers between amorphous silica and largely crystalline hafnia", "design": {"dopant": "La", "codopant": "In", "share": 75}, "added_cations_1e14_per_cm2": {"In": 5.44, "La": 1.81}, "method": "Learned potentials made this structure. NEP89 quenched the two films, and PET-MAD relaxed them, and then, with every mass set to 25 u, melted the middle of the stack at 5000 K, held it at 3200 K for 4.5 ps, cooled it to 1400 K in 9 ps and then to 100 K, and relaxed it. r²SCAN at 500 eV (PAW, Γ point, dipole correction) then relaxed it for up to 12 steps, towards 0.12 eV/Å. Atoms tagged 0 stayed where the potentials put them, and those tagged 2 moved as one body. The undoped stacks' and crystalline oxides' values were calculated beforehand in the DFT code, with the same PAW files. A threshold shift is the vacuum step of a blank, which is the same stack with a layer of HfO₂, less this stack's.", "check_against_measurements": "This method missed its check: for six elements, differences between mean shifts were 0.32 V off, where 0.25 was allowed and predicting no change gives 0.44. That supports a large change's direction, and not its size. The other quantities are unchecked. No measured shift was compared for In.", "limits": "There is no silicon channel, gate metal or fixed charge, and the layer was put at the interface by hand. The potentials have no explicit long-range electrostatics. PET-MAD's energies favour large dipoles more than r²SCAN's do, so it probably exaggerates differences between layers. The slab's free faces can set its gap. The melt's height is fixed by an assumed volume for each oxide, which the added thickness mostly repeats.", "note": "This is one small glass. Its step scatters from glass to glass by 0.6 to 1.2 V, depending on the layer, so only the mean of many is a prediction. A state's shares are as the DFT code divides it among the atoms, and another division would give other shares.", "zero_of_the_shifts": "The blank only adds HfO₂ to HfO₂, which should shift nothing, yet its vacuum step lies 0.26 ± 0.05 V from that of the stack with no layer, for an unknown cause. So the zero of these shifts is unsure by about that much, and those from the blank were mostly more negative than the measured ones. This layer's mean shift is negative from the blank and positive from the stack with no layer, so the calculation doesn't show which way it moves a threshold.", "threshold_shift_of_all_cells_V": {"mean": -0.252, "standard_error": 0.069, "cells": 127, "mean_from_the_stack_with_no_layer": 0.016}, "r2SCAN": {"vacuum_step_hafnia_less_silica_eV": -1.219, "slab_gap_eV": 3.187, "highest_filled_state_shares": {"O": 0.96, "Si": 0.0, "Hf": 0.02, "In": 0.01, "La": 0.0}, "lowest_empty_state_shares": {"O": 0.56, "Si": 0.01, "Hf": 0.04, "In": 0.36, "La": 0.03}, "threshold_shift_V": -0.725, "largest_force_left_eV_per_angstrom": 0.092, "dopants": {"In": {"effective_coordination_number": 4.94, "oxygen_bond_angstrom": 2.139, "share_of_its_oxygens_on_Si": 0.22, "share_of_its_oxygens_on_Hf": 0.7}, "La": {"effective_coordination_number": 5.0, "oxygen_bond_angstrom": 2.392, "share_of_its_oxygens_on_Si": 0.7, "share_of_its_oxygens_on_Hf": 0.3}}, "Si_O_Si_bridges": 44, "oxygens_on_one_Si": 8, "O_O_bonds": 0}, "structure_from_the_learned_potentials": {"cell_angstrom": [10.5, 10.5, 29.0], "elements": "O O O O O Si Si O Si Si Si Si O O O O O O Si O O O Si O Si Si O Si Si O O O O O O Si O O O O Si O O O O Si Si Si O O O Si Si Si O O O O O O O Si O O O Si O O Si Si O O Hf Hf O Hf Hf O Hf O O O O O Hf O O O O Hf O O Hf Hf Hf Hf Hf O Hf O O Hf Hf O O O O O O O O Hf O O Hf O Hf O O O O O Hf O O Hf O O O O O Hf O O O O Hf O Hf O O O Hf O O O O O O O In O O O In O In In La In In La O O", "tags": "11100010101011010011110001001100010111001110101101010011110111000111000021212112221112111112212111112221211122222222222121111112212221112112122211111111111111111111", "positions_angstrom": [[7.545, 0.43, 10.126], [1.34, 7.821, 9.734], [1.303, 9.471, 14.247], [3.056, 2.138, 5.243], [9.836, 2.84, 7.536], [6.588, 8.017, 8.493], [9.297, 8.091, 11.3], [6.633, 6.939, 7.289], [2.843, 8.239, 9.332], [5.746, 5.693, 6.801], [6.622, 3.775, 12.267], [9.728, 3.36, 5.982], [9.473, 9.374, 10.322], [1.196, 2.442, 12.207], [7.892, 8.933, 8.338], [3.081, 1.938, 10.609], [4.562, 0.267, 6.411], [6.863, 2.815, 7.476], [6.675, 6.745, 11.386], [10.351, 8.462, 12.454], [7.104, 0.411, 13.074], [6.462, 7.206, 9.859], [1.737, 2.535, 6.077], [1.404, 1.349, 7.153], [3.181, 6.99, 6.656], [0.59, 6.381, 9.898], [0.522, 5.616, 8.485], [4.098, 9.515, 7.277], [0.549, 9.902, 12.888], [1.55, 10.46, 11.668], [2.936, 9.624, 8.429], [5.341, 8.984, 8.166], [10.031, 4.957, 6.107], [0.375, 2.967, 14.468], [1.696, 6.51, 6.255], [1.557, 1.455, 10.999], [3.711, 8.388, 10.701], [1.259, 5.492, 11.07], [3.284, 7.019, 8.291], [5.412, 4.876, 8.162], [4.585, 2.28, 10.984], [0.617, 1.596, 9.672], [5.306, 0.888, 11.443], [1.871, 3.975, 6.846], [7.022, 5.162, 11.543], [6.883, 3.196, 5.881], [1.592, 5.754, 12.664], [1.777, 3.012, 13.635], [3.531, 8.483, 6.154], [2.363, 4.456, 13.228], [0.426, 2.668, 5.121], [3.947, 7.815, 12.217], [5.512, 3.273, 8.276], [0.095, 1.511, 8.109], [9.604, 6.766, 10.416], [7.835, 7.751, 11.951], [0.371, 6.104, 13.625], [7.485, 2.53, 11.629], [6.562, 4.777, 5.752], [4.197, 8.822, 13.466], [5.01, 3.354, 12.153], [8.603, 10.096, 9.184], [9.449, 0.382, 8.011], [4.343, 6.039, 6.076], [8.344, 2.953, 5.274], [6.982, 0.96, 11.558], [5.47, 2.804, 9.767], [5.279, 6.896, 12.152], [0.892, 5.282, 6.947], [4.426, 1.811, 6.034], [4.299, 2.592, 7.457], [5.72, 2.302, 5.186], [7.422, 1.876, 23.449], [0.41, 3.348, 19.835], [2.169, 0.732, 23.868], [0.48, 8.227, 19.548], [3.921, 1.883, 23.448], [5.728, 9.502, 20.152], [9.025, 0.418, 18.336], [2.166, 5.986, 23.876], [0.418, 3.136, 21.87], [9.169, 8.426, 23.818], [6.2, 6.87, 15.016], [9.238, 7.528, 16.03], [3.683, 3.172, 19.823], [5.674, 0.732, 23.872], [7.208, 6.902, 17.771], [4.283, 6.999, 17.692], [1.976, 1.822, 17.034], [7.621, 3.119, 19.722], [4.167, 1.873, 18.361], [0.416, 5.661, 22.061], [3.917, 7.136, 23.446], [2.263, 0.437, 18.5], [9.17, 9.794, 22.339], [5.678, 5.484, 18.402], [7.398, 8.238, 19.658], [5.655, 4.013, 20.09], [9.185, 5.983, 17.666], [2.302, 7.148, 19.472], [9.167, 5.984, 23.879], [0.418, 1.879, 23.449], [5.67, 9.797, 22.343], [9.473, 1.94, 19.534], [5.669, 5.988, 23.875], [2.221, 9.584, 20.193], [7.534, 9.515, 17.903], [2.118, 4.4, 20.302], [7.421, 0.411, 22.051], [5.668, 3.174, 23.823], [9.17, 3.171, 23.831], [2.168, 9.8, 22.34], [2.166, 8.427, 23.812], [0.418, 8.387, 21.859], [7.42, 7.133, 23.448], [0.418, 0.414, 22.053], [9.168, 4.543, 22.356], [7.428, 3.134, 21.87], [5.665, 8.428, 23.818], [0.518, 6.971, 17.785], [3.92, 8.388, 21.86], [3.728, 4.526, 18.352], [2.363, 6.068, 17.574], [5.68, 6.941, 19.881], [0.159, 4.409, 18.131], [3.732, 3.017, 16.523], [0.455, 9.905, 18.27], [7.424, 8.383, 21.862], [3.918, 5.66, 22.063], [3.853, 9.717, 18.131], [3.922, 0.414, 22.056], [5.669, 4.548, 22.353], [2.171, 3.173, 23.823], [9.407, 1.456, 16.628], [9.192, 4.328, 20.341], [5.352, 4.436, 16.525], [0.417, 7.135, 23.445], [9.058, 9.612, 20.125], [4.032, 8.276, 19.63], [9.168, 0.727, 23.869], [7.148, 1.48, 18.638], [7.421, 5.66, 22.062], [2.166, 4.546, 22.352], [3.921, 3.136, 21.866], [2.688, 6.948, 12.678], [1.974, 1.906, 19.825], [7.06, 3.714, 13.816], [2.216, 4.435, 16.311], [8.921, 4.703, 16.066], [5.618, 9.477, 15.851], [0.549, 7.659, 14.952], [3.014, 2.291, 14.438], [9.888, 0.473, 13.116], [9.18, 7.135, 19.509], [5.638, 0.362, 17.652], [7.543, 4.546, 18.373], [4.348, 7.774, 15.494], [0.372, 3.164, 16.489], [8.745, 1.842, 14.328], [6.994, 5.0, 15.415], [7.338, 8.277, 16.108], [4.742, 0.526, 14.029], [2.418, 7.238, 15.882], [5.178, 1.637, 15.942]]}, "structure_after_r2SCAN": {"cell_angstrom": [10.5, 10.5, 29.0], "elements": "O O O O O Si Si O Si Si Si Si O O O O O O Si O O O Si O Si Si O Si Si O O O O O O Si O O O O Si O O O O Si Si Si O O O Si Si Si O O O O O O O Si O O O Si O O Si Si O O Hf Hf O Hf Hf O Hf O O O O O Hf O O O O Hf O O Hf Hf Hf Hf Hf O Hf O O Hf Hf O O O O O O O O Hf O O Hf O Hf O O O O O Hf O O Hf O O O O O Hf O O O O Hf O Hf O O O Hf O O O O O O O In O O O In O In In La In In La O O", "tags": "11100010101011010011110001001100010111001110101101010011110111000111000021212112221112111112212111112221211122222222222121111112212221112112122211111111111111111111", "positions_angstrom": [[7.632, 0.427, 10.139], [1.343, 7.823, 9.732], [1.175, 9.695, 14.195], [3.056, 2.138, 5.243], [9.836, 2.84, 7.536], [6.588, 8.017, 8.493], [9.287, 8.055, 11.308], [6.633, 6.939, 7.289], [2.842, 8.245, 9.323], [5.746, 5.693, 6.801], [6.575, 3.753, 12.245], [9.728, 3.36, 5.982], [9.501, 9.294, 10.282], [1.498, 2.443, 12.124], [7.892, 8.933, 8.338], [3.179, 1.771, 10.416], [4.562, 0.267, 6.411], [6.863, 2.815, 7.476], [6.626, 6.744, 11.385], [10.284, 8.528, 12.484], [7.166, 0.435, 13.085], [6.446, 7.216, 9.859], [1.737, 2.535, 6.077], [1.404, 1.349, 7.153], [3.181, 6.99, 6.656], [0.613, 6.375, 9.898], [0.522, 5.616, 8.485], [4.098, 9.515, 7.277], [0.499, 10.009, 12.767], [1.57, 10.422, 11.558], [2.936, 9.624, 8.429], [5.341, 8.984, 8.166], [10.031, 4.957, 6.107], [0.468, 3.064, 14.301], [1.696, 6.51, 6.255], [1.653, 1.418, 10.909], [3.736, 8.431, 10.66], [1.329, 5.495, 11.041], [3.284, 7.019, 8.291], [5.412, 4.876, 8.162], [4.631, 2.173, 10.917], [0.627, 1.631, 9.659], [5.392, 0.813, 11.386], [1.871, 3.975, 6.846], [6.921, 5.146, 11.508], [6.883, 3.196, 5.881], [1.632, 5.822, 12.628], [1.911, 3.105, 13.553], [3.531, 8.483, 6.154], [2.473, 4.565, 13.173], [0.426, 2.668, 5.121], [3.937, 7.901, 12.188], [5.512, 3.273, 8.276], [0.095, 1.511, 8.109], [9.637, 6.717, 10.468], [7.822, 7.71, 11.946], [0.392, 6.151, 13.57], [7.489, 2.539, 11.618], [6.562, 4.777, 5.752], [4.193, 8.939, 13.403], [4.991, 3.228, 12.137], [8.638, 10.07, 9.18], [9.449, 0.382, 8.011], [4.343, 6.039, 6.076], [8.344, 2.953, 5.274], [7.054, 0.945, 11.558], [5.526, 2.797, 9.761], [5.238, 6.934, 12.153], [0.892, 5.282, 6.947], [4.426, 1.811, 6.034], [4.299, 2.592, 7.457], [5.72, 2.302, 5.186], [7.435, 2.117, 23.27], [0.44, 3.593, 19.664], [2.182, 0.974, 23.689], [0.49, 8.472, 19.388], [3.935, 2.124, 23.269], [5.731, 9.763, 19.903], [9.048, 0.642, 18.168], [2.179, 6.227, 23.697], [0.432, 3.377, 21.691], [9.182, 8.667, 23.638], [6.236, 6.968, 14.925], [9.225, 7.654, 15.871], [3.686, 3.378, 19.67], [5.687, 0.973, 23.692], [7.218, 7.123, 17.652], [4.267, 7.162, 17.558], [1.932, 2.098, 16.953], [7.647, 3.348, 19.549], [4.155, 2.026, 18.263], [0.43, 5.902, 21.882], [3.93, 7.377, 23.267], [2.258, 0.669, 18.357], [9.183, 10.035, 22.16], [5.677, 5.687, 18.261], [7.409, 8.454, 19.487], [5.674, 4.244, 19.916], [9.212, 6.227, 17.523], [2.287, 7.364, 19.332], [9.18, 6.225, 23.7], [0.432, 2.12, 23.27], [5.684, 10.038, 22.164], [9.508, 2.211, 19.293], [5.682, 6.229, 23.696], [2.221, 9.813, 20.03], [7.584, 9.721, 17.725], [2.14, 4.637, 20.13], [7.435, 0.652, 21.872], [5.682, 3.415, 23.644], [9.183, 3.412, 23.652], [2.182, 10.041, 22.161], [2.179, 8.668, 23.633], [0.431, 8.628, 21.68], [7.433, 7.374, 23.269], [0.431, 0.655, 21.874], [9.182, 4.784, 22.177], [7.442, 3.375, 21.691], [5.678, 8.67, 23.639], [0.518, 7.244, 17.612], [3.933, 8.629, 21.681], [3.728, 4.707, 18.193], [2.311, 6.223, 17.432], [5.684, 7.173, 19.733], [0.296, 4.729, 17.972], [3.768, 3.195, 16.407], [0.456, 10.142, 18.113], [7.437, 8.624, 21.682], [3.931, 5.901, 21.884], [3.798, 9.891, 17.951], [3.936, 0.655, 21.876], [5.682, 4.789, 22.174], [2.184, 3.415, 23.644], [9.416, 1.656, 16.446], [9.216, 4.571, 20.151], [5.374, 4.594, 16.403], [0.43, 7.376, 23.266], [9.073, 9.852, 19.96], [4.008, 8.468, 19.455], [9.181, 0.968, 23.69], [7.167, 1.68, 18.532], [7.434, 5.901, 21.883], [2.179, 4.788, 22.173], [3.934, 3.377, 21.687], [2.637, 7.091, 12.64], [1.977, 2.131, 19.709], [7.037, 3.739, 13.788], [2.26, 4.634, 16.121], [9.016, 4.845, 15.952], [5.609, 9.591, 15.775], [0.556, 7.8, 14.807], [3.112, 2.417, 14.417], [9.881, 0.647, 12.766], [9.194, 7.366, 19.357], [5.645, 0.494, 17.64], [7.551, 4.75, 18.174], [4.378, 7.865, 15.399], [0.364, 3.44, 16.314], [8.848, 1.964, 14.176], [7.056, 5.104, 15.333], [7.348, 8.449, 15.946], [4.819, 0.636, 14.023], [2.411, 7.414, 15.761], [5.208, 1.76, 15.922]]}, "run_times": ["melt and quench of 2 cells with the learned potential PET-MAD, 64 runs (164 atoms): 2,007 to 5,425 s each on 4 vCPUs (AMD EPYC, Intel Xeon).", "r²SCAN relaxation, 127 runs (164 atoms): 134 to 1,088 s each on 16 vCPUs (AMD EPYC, Intel Xeon).", "HSE06 single point, 4 runs (164 atoms): 428 to 749 s each on 16 vCPUs (AMD EPYC)."]}